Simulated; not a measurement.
{"material": "amorphous Al₅₁Y₂₉Si₂₀ oxide", "family": "silicate, aluminate and oxynitride glasses", "design": {"Al": 51, "Mg": 0, "Sr": 0, "La": 0, "Y": 29, "Sc": 0, "Ta": 0, "Ti": 0, "nitrogen": 0}, "nominal_atomic_percent": {"Al": 19.61, "Y": 11.15, "Si": 7.69, "O": 61.54}, "method": "A learned potential (a NEP fitted to r²SCAN) cooled 16 melts of about 402 atoms from 3458 K at 7 K/ps in LAMMPS. Anions were kept from pairing in the melts, and any percentage of N in the name is of the anions. The densities and neighbours are the potential's, at 300 K, over the 16 that stayed amorphous. The mean coordination counts the anions around a cation, which lie within 2.4 Å of Al, 2.1 Å of Si and 3 Å of Y. The neighbours are counted in the same way. The rest are means over small cells, which the potential quenched faster. r²SCAN in the DFT code relaxed the atoms without spin, in a cell whose volume the potential had set, and HSE06 was run on the result. A gap lies between a cell's highest filled and lowest empty levels at Γ, so tail and defect states count. The formation energy is from the elements' crystals and O₂ and N₂ molecules, with no correction. The quench is many orders of magnitude faster than any real melt's, and the glass has no hydrogen or pores, so a deposited film may be denser or lighter. This composition may crystallise or unmix when it is really melted.", "check_against_measurements": {"summary": "This method's density was compared with 56 measurements on bulk silicate, aluminate and oxynitride glasses, of which 23 were new after the potential's last refit. It was 4% low on average and 11% low at worst, in the only glass with Ta, and a change between two glasses was off by 3.7% (root mean square). Only one glass had Ti, and every one with nitrogen also had Mg, Sr, Sc, Y or La. The number density is the same quantity over the known mean mass, so it has the same errors. No deposited film was compared, and nor was any gap, formation energy or coordination number.", "properties": {"density": {"bar": "met", "least_change_taken_as_resolved": "8%"}, "number density": {"bar": "met", "least_change_taken_as_resolved": "8%"}}}, "density_g_per_cm3": {"mean": 3.518, "standard_error": 0.008}, "atoms_per_nm3": {"mean": 77.858, "standard_error": 0.193}, "mean_coordination": {"mean": 4.905, "standard_error": 0.013}, "formation_energy_ev_per_atom": {"mean": -3.289, "standard_error": 0.007}, "r2scan_gap_ev": {"mean": 4.478, "standard_error": 0.053}, "hse06_gap_ev": {"mean": 5.537, "standard_error": 0.051}, "each_glass_density_g_per_cm3": [3.533, 3.523, 3.498, 3.537, 3.426, 3.555, 3.545, 3.485, 3.532, 3.529, 3.543, 3.552, 3.521, 3.471, 3.524, 3.516], "neighbours": {"Al": {"O": {"number": 4.293, "distance_angstrom": 1.804}}, "Si": {"O": {"number": 4.004, "distance_angstrom": 1.636}}, "Y": {"O": {"number": 6.603, "distance_angstrom": 2.373}}}, "small_cells": {"asked": 6, "relaxed": 6, "with_hse06": 6, "whose_relaxation_ended_early": 0, "with_crystalline_order": 0}, "run_times": ["a learned potential's quench at 7 K/ps in LAMMPS, 4 melts to a run, 4 runs (398 to 403 atoms): 3,004 to 3,805 s each on 4 vCPUs (AMD EPYC, Intel Xeon).", "a learned potential's quench of 6 small cells in LAMMPS (78 atoms): 220 s on 4 vCPUs (AMD EPYC).", "r²SCAN relaxation, 6 runs (78 atoms): 13 to 44 s each on 16 vCPUs (AMD EPYC).", "r²SCAN single point, 6 runs (78 atoms): 5 to 11 s each on 16 vCPUs (AMD EPYC).", "HSE06 single point, 6 runs (78 atoms): 15 to 39 s each on 16 vCPUs (AMD EPYC, Intel Xeon)."]}